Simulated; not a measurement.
{"series": "Loss of L from BBr3L as a neutral molecule, in the gas", "what_changes": "the ligand L", "about": "These values are gathered from the members' own records, and the series may have further members that aren't given here. A pair of members is compared in the methods that have both. The methods disagree on it if two put it in opposite orders, each by more than any stated margin, and it's otherwise too close to tell if one is within that margin. Signs are counted likewise. A percentage is null where the mean size is within the margin. Agreement between methods doesn't show that they're right.", "quantities": [{"quantity": "the reaction's enthalpy at 298 K, in kJ/mol", "methods_and_checks": ["Single points, in Gaussian bases, on PBE0-D3(BJ) structures, with shared vibrational and spin–orbit terms. CCSD(T) is in a triple-zeta basis, with MP2's correction to quadruple zeta. A member may never have been made. The check that follows covers only the members that are marked as within it. On 25 measured binding enthalpies of neutral ligands (mostly CO on transition metals, and amines and ethers on group 13), ωB97M-V is off by a mean of 13 kJ/mol (12%), and misses the marks that were set beforehand."], "members": [{"member": "BBr3(C2H4) (L = C2H4, ethylene)", "note": "It's within the check. In the lowest form found, C2H4 is only loosely held, over 1.3 times the sum of the covalent radii from the centre.", "ωB97M-V": 6.6, "PBE0-D3(BJ)": 6.9, "r²SCAN-D4": 5.5, "ωB97M(2)": 5.5, "CCSD(T)": 7.2}, {"member": "BBr3(CO) (L = CO, carbonyl)", "note": "It's within the check.", "ωB97M-V": 1.1, "PBE0-D3(BJ)": 28.2, "r²SCAN-D4": 29.1, "ωB97M(2)": 3.0, "CCSD(T)": -1.7}, {"member": "BBr3(PH3) (L = PH3, phosphine)", "note": "It's within the check.", "ωB97M-V": 41.3, "PBE0-D3(BJ)": 58.2, "r²SCAN-D4": 47.2, "ωB97M(2)": 45.0, "CCSD(T)": 44.6}, {"member": "BBr3(PMe3) (L = PMe3, trimethylphosphine)", "note": "It's within the check.", "ωB97M-V": 145.8, "PBE0-D3(BJ)": 161.3, "r²SCAN-D4": 148.9, "ωB97M(2)": 147.9, "CCSD(T)": 147.4}, {"member": "BBr3(AsH3) (L = AsH3, arsine)", "note": "It's within the check.", "ωB97M-V": 9.7, "PBE0-D3(BJ)": 23.3, "r²SCAN-D4": 9.8, "ωB97M(2)": 14.3, "CCSD(T)": 12.2}, {"member": "BBr3(NH3) (L = NH3, ammine)", "note": "It's within the check.", "ωB97M-V": 112.3, "PBE0-D3(BJ)": 116.0, "r²SCAN-D4": 106.9, "ωB97M(2)": 113.2, "CCSD(T)": 111.3}, {"member": "BBr3(NH2Me) (L = NH2Me, methylamine)", "note": "It's within the check.", "ωB97M-V": 138.8, "PBE0-D3(BJ)": 140.7, "r²SCAN-D4": 131.6, "ωB97M(2)": 141.2, "CCSD(T)": 140.9}, {"member": "BBr3(NHMe2) (L = NHMe2, dimethylamine)", "note": "It's within the check.", "ωB97M-V": 145.3, "PBE0-D3(BJ)": 144.1, "r²SCAN-D4": 134.5, "ωB97M(2)": 149.3, "CCSD(T)": 151.0}, {"member": "BBr3(NMe3) (L = NMe3, trimethylamine)", "note": "It's within the check.", "ωB97M-V": 139.6, "PBE0-D3(BJ)": 134.8, "r²SCAN-D4": 124.5, "ωB97M(2)": 144.9, "CCSD(T)": 148.0}, {"member": "BBr3(py) (L = py, pyridine)", "note": "It's within the check.", "ωB97M-V": 122.2, "PBE0-D3(BJ)": 125.9, "r²SCAN-D4": 116.7, "ωB97M(2)": 126.3, "CCSD(T)": 125.6}, {"member": "BBr3(NCMe) (L = NCMe, acetonitrile)", "note": "It's within the check. ", "ωB97M-V": 43.8, "PBE0-D3(BJ)": 54.3, "r²SCAN-D4": 48.6, "ωB97M(2)": 44.5, "CCSD(T)": 41.6}, {"member": "BBr3(OH2) (L = OH2, aqua)", "note": "It's within the check.", "ωB97M-V": 32.6, "PBE0-D3(BJ)": 31.5, "r²SCAN-D4": 27.5, "ωB97M(2)": 29.7, "CCSD(T)": 27.0}, {"member": "BBr3(OMe2) (L = OMe2, dimethyl ether)", "note": "It's within the check.", "ωB97M-V": 60.0, "PBE0-D3(BJ)": 52.5, "r²SCAN-D4": 48.0, "ωB97M(2)": 61.7, "CCSD(T)": 63.2}, {"member": "BBr3(thf) (L = thf, tetrahydrofuran)", "note": "It's within the check.", "ωB97M-V": 84.9, "PBE0-D3(BJ)": 76.4, "r²SCAN-D4": 72.8, "ωB97M(2)": 85.8, "CCSD(T)": 86.6}, {"member": "BBr3(SMe2) (L = SMe2, dimethyl sulfide)", "note": "It's within the check.", "ωB97M-V": 80.4, "PBE0-D3(BJ)": 90.0, "r²SCAN-D4": 80.5, "ωB97M(2)": 82.8, "CCSD(T)": 82.0}], "agreement": {"margin": 4.0, "all methods": {"on_each_member's_sign": {"agree": 14, "disagree": 0, "too_close_to_tell": 1}, "on_each_pair's_order": {"agree": 92, "disagree": 5, "too_close_to_tell": 8}}, "PBE0-D3(BJ) against ωB97M-V": {"on_each_member's_sign": {"agree": 14, "disagree": 0, "too_close_to_tell": 1}, "on_each_pair's_order": {"agree": 94, "disagree": 4, "too_close_to_tell": 7}, "mean_difference": 5.31, "mean_absolute_difference_as_percent_of_the_mean_size": 10.8, "mean_absolute_difference_in_changes_between_members_as_percent_of_their_mean_size": 18.4}, "r²SCAN-D4 against ωB97M-V": {"on_each_member's_sign": {"agree": 14, "disagree": 0, "too_close_to_tell": 1}, "on_each_pair's_order": {"agree": 94, "disagree": 3, "too_close_to_tell": 8}, "mean_difference": -2.15, "mean_absolute_difference_as_percent_of_the_mean_size": 10.0, "mean_absolute_difference_in_changes_between_members_as_percent_of_their_mean_size": 17.7}, "ωB97M(2) against ωB97M-V": {"on_each_member's_sign": {"agree": 14, "disagree": 0, "too_close_to_tell": 1}, "on_each_pair's_order": {"agree": 98, "disagree": 0, "too_close_to_tell": 7}, "mean_difference": 2.05, "mean_absolute_difference_as_percent_of_the_mean_size": 3.3, "mean_absolute_difference_in_changes_between_members_as_percent_of_their_mean_size": 4.0}, "CCSD(T) against ωB97M-V": {"on_each_member's_sign": {"agree": 14, "disagree": 0, "too_close_to_tell": 1}, "on_each_pair's_order": {"agree": 99, "disagree": 0, "too_close_to_tell": 6}, "mean_difference": 1.5, "mean_absolute_difference_as_percent_of_the_mean_size": 3.9, "mean_absolute_difference_in_changes_between_members_as_percent_of_their_mean_size": 6.1}}}, {"quantity": "the length of the bond that breaks, in Å", "methods_and_checks": ["Relaxed in PBE0-D3(BJ), in the DFT code. On 33 measured gas-phase bond lengths, PBE0-D3(BJ) is off by a mean of 0.009 Å (0.5%), and passes the marks that were set beforehand."], "members": [{"member": "BBr3(CO) (L = CO, carbonyl)", "PBE0-D3(BJ)": 1.58}, {"member": "BBr3(PH3) (L = PH3, phosphine)", "PBE0-D3(BJ)": 1.951}, {"member": "BBr3(PMe3) (L = PMe3, trimethylphosphine)", "PBE0-D3(BJ)": 1.942}, {"member": "BBr3(AsH3) (L = AsH3, arsine)", "PBE0-D3(BJ)": 2.092}, {"member": "BBr3(NH3) (L = NH3, ammine)", "PBE0-D3(BJ)": 1.6}, {"member": "BBr3(NH2Me) (L = NH2Me, methylamine)", "PBE0-D3(BJ)": 1.602}, {"member": "BBr3(NHMe2) (L = NHMe2, dimethylamine)", "PBE0-D3(BJ)": 1.615}, {"member": "BBr3(NMe3) (L = NMe3, trimethylamine)", "PBE0-D3(BJ)": 1.637}, {"member": "BBr3(py) (L = py, pyridine)", "PBE0-D3(BJ)": 1.601}, {"member": "BBr3(NCMe) (L = NCMe, acetonitrile)", "PBE0-D3(BJ)": 1.543}, {"member": "BBr3(OH2) (L = OH2, aqua)", "PBE0-D3(BJ)": 1.629}, {"member": "BBr3(OMe2) (L = OMe2, dimethyl ether)", "PBE0-D3(BJ)": 1.592}, {"member": "BBr3(thf) (L = thf, tetrahydrofuran)", "PBE0-D3(BJ)": 1.554}, {"member": "BBr3(SMe2) (L = SMe2, dimethyl sulfide)", "PBE0-D3(BJ)": 1.964}]}]}